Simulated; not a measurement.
{"formula": "CuInTiS3", "space_group": "Cmcm", "property": "electric field gradients and quadrupole couplings", "method": {"name": "r²SCAN", "program": "dft", "known_error": "In our tests on 74 crystals, 83 quadrupole couplings of various elements lay typically 10% from the measured ones, and within 25% four times in five, though small ones can be far off."}, "notes": ["The gradients are for atoms at rest. Vzz is the tensor's principal value of largest size. A coupling is the size of eQVzz/h, for the isotope's tabulated quadrupole moment Q (Stone, IAEA, INDC(NDS)-0833, 2021). A site's number counts its element's sites in the structure's order.", "Spin–orbit coupling is left out, which can move the gradients at and beside In. In our tests it moved some heavy elements' by next to nothing, and Bi's in Bi₂Se₃ by over half.", "The remaining notes are on the crystal's structure and ground state.", "r²SCAN puts Cu's and Ag's filled d levels too high, so such a compound's gap is typically 0.6 to 1.1 eV too narrow, and can close."], "caution": "Some of these results are doubtful; see the notes after them.", "structure": {"cell": {"a": 3.555, "b": 13.75, "c": 9.448}, "sites": [["Cu", "4c", 0, 0.4586, 0.25], ["In", "4c", 0, 0.7379, 0.25], ["Ti", "4a", 0, 0, 0], ["S", "4c", 0, 0.0622, 0.25], ["S", "8f", 0, 0.378, 0.0442]], "relaxed_in": "r²SCAN", "starting_structure": "a calculated one from the Open Quantum Materials Database"}, "values": {"sites": {"Cu": {"Vzz_1e21_V_per_m2": 0.25, "asymmetry": 0.63, "Vzz_axis": "along a", "isotope": "63Cu", "quadrupole_coupling_size_MHz": 1.33, "highest_NQR_line_MHz": 0.706}, "In": {"Vzz_1e21_V_per_m2": -2.52, "asymmetry": 0.04, "isotope": "115In", "quadrupole_coupling_size_MHz": 47.1, "highest_NQR_line_MHz": 7.85}, "Ti": {"Vzz_1e21_V_per_m2": 2.17, "asymmetry": 0.71, "isotope": "49Ti", "quadrupole_coupling_size_MHz": 13.0, "highest_NQR_line_MHz": 2.63}, "S1": {"Vzz_1e21_V_per_m2": 1.45, "asymmetry": 0.22, "isotope": "33S", "quadrupole_coupling_size_MHz": 2.43, "highest_NQR_line_MHz": 1.23}, "S2": {"Vzz_1e21_V_per_m2": 2.45, "asymmetry": 0.07, "isotope": "33S", "quadrupole_coupling_size_MHz": 4.11, "highest_NQR_line_MHz": 2.06}}}, "ground_state": {"method": "r²SCAN", "program": "dft", "energy_above_hull_meV_per_atom": 95, "magnetic_order": "none"}, "notes_on_the_results": {"notes": ["By Löwdin's projections, Cu's d orbitals hold 9.68 electrons, and dxy + dx²−y² − (dxz + dyz)/2 − dz² is −0.04, with z along the axis of Vzz. These counts move charge from anions to cations, so they compare only between sites with like neighbours, and to about 0.03 electron. A positive imbalance makes Vzz more positive, but uneven p orbitals, which aren't counted, often outweigh it.", "At In, Ti, S1 and S2, a coarser mesh of k-points may change the gradient by up to a quarter, or by 0.04 × 10²¹ V/m² where it is small."]}, "run_times": {"this_property": ["r²SCAN single point with electric field gradients, 2 runs (12 atoms): 16 s (900 k-points) and 19 s (432 k-points) on 16 vCPUs (AMD EPYC).", "r²SCAN single point (12 atoms, 432 k-points): 15 s on 16 vCPUs (AMD EPYC).", "Together these used 13 vCPU-minutes."]}}